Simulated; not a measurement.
{"formula": "BaSr2Ga2Sn2", "space_group": "Immm", "property": "band gap", "method": {"name": "HSE06, without phonons or spin–orbit coupling", "program": "dft", "known_error": "In our tests HSE06 closed several narrow gaps, of up to 0.3 eV, and an optical one of 0.75 eV. A zero can also be false where the real crystal has a lower symmetry."}, "values": {"band_gap_eV": 0.0, "band_gap_with_spin_orbit_eV": null}, "structure": {"cell": {"a": 4.502, "b": 5.08, "c": 19.744}, "sites": [["Ba", "2a", 0, 0, 0], ["Sr", "4j", 0.5, 0, 0.1811], ["Ga", "4i", 0, 0, 0.4377], ["Sn", "4j", 0.5, 0, 0.3587]], "relaxed_in": "r²SCAN", "starting_structure": "a calculated one from the Open Quantum Materials Database"}, "ground_state": {"method": "r²SCAN", "program": "dft", "energy_above_hull_meV_per_atom": 0, "band_gap_eV": 0.0, "band_gap_with_spin_orbit_eV": 0.0, "magnetic_order": "none"}, "notes_on_the_results": {"notes": ["HSE06 with spin–orbit coupling wasn't run, since so plain a metal would have no gap with it either."]}, "run_times": {"this_property": ["HSE06 single point with band energies (7 atoms, 64 k-points, bands at 6 k-points): 2.3 min on 16 vCPUs (AMD EPYC)."]}}